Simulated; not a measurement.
{"material": "amorphous Si₁O₀.₄₄N₁.₀₄ on SiGe₃", "family": "amorphous insulators on silicon, germanium and other cubic channels", "design": {"channel": "SiGe3", "host": "Si", "guest": null, "share": 0.5, "nitrogen": 0.7}, "what": "one periodic stack of amorphous Si₁O₀.₄₄N₁.₀₄ and SiGe₃(001), with two interfaces", "formula": "Ge64N74O31Si87", "method": "A stack is periodic, with two abrupt interfaces on SiGe₃(001), and has no native oxide, interlayer, hydrogen or fixed charge. The insulator has just enough extra anions to take the electrons of the faces' cut bonds. The channel is an unstrained, ordered cell of eight atoms, and not a random alloy. The insulator was melted and quenched between the faces by the learned potential PET-MAD, with every mass set to 25 u, under restraints that keep the channel whole, its back bonds free of anions, the anions apart and the film unpolarised. Then r²SCAN relaxed it for up to about eight steps at one k-point, with the channel's inner planes held, and lined up the two sides by the potentials at their atoms. The insulator's edges are medians over 5 cells of the glass alone, which PET-MAD quenched and r²SCAN relaxed. They are from PBE0 with 1/ε∞ of exact exchange, in one snapshot of PET-MAD's zero-point and 300 K vibrations. The channel's edges are HSE06's at r²SCAN's lattice, with the valence edge raised as spin–orbit coupling raises r²SCAN's. The code is our DFT code, but for the channel's lattice and spin–orbit shift and the glass's ε∞, which are VASP's.", "check_against_measurements": {"summary": "This method failed its check, against internal photoemission from one group on 12 channels and photoemission from seven groups on silicon. Between channels, a change in the insulator's conduction edge over the channel's valence edge was 0.68 eV off (root mean square), where 0.5 was allowed and predicting no change gives 0.70. A change of insulator was 0.69 eV off for electrons, against 0.64, and 0.87 for holes, against 0.92. Without silica, both were about twice as far off as predicting no change. Against internal photoemission, the conduction edges of insulators other than silica lay 0.5 eV too low on silicon, on average, and 0.5 eV too high on germanium. Barriers for holes were 0.7 eV too high on average, and Al₂O₃'s and HfO₂'s on silicon 0.9 to 2.3 eV too high. Nine of the alloy channels weren't compared, SiGe among them. The channel's gap, which the barrier for electrons subtracts, is unchecked, as are the density, the permittivity and the bonds.", "properties": {}}, "caveats": ["The potential feels no long-range field, and it sets where the ions near the interface end up, and so the interface's dipole. Melting eight pairs again in r²SCAN moved their mean barriers by up to 0.7 eV, and the standard errors leave that out.", "A stack has a gap if r²SCAN gives it over 0.3 eV at its one k-point. The others are averaged in, and the mean is unsound if they are the majority.", "By our own rule, a cell is partly crystallised if its cations' strongest Bragg peak is over half a perfect crystal's. Glassy ones have 0.15 to 0.4 of it, and some lie between.", "The hybrid's gaps of these glasses can miss those of real films by about 2 eV either way. Silica's is 9.9 eV against a measured 8.9 (Afanas'ev and Stesmans, 2000)."], "this_stack": {"electron_barrier_ev": null, "hole_barrier_ev": null, "r2scan_gap_at_one_k_point_ev": 0.006}, "mean_of_all_stacks": {"electron_barrier_ev": null, "hole_barrier_ev": null, "percent_with_a_gap": 10.0}, "partly_crystallised": false, "strongest_bragg_peak_of_the_cations": 0.229, "mean_atom_of_the_channel_faces": {"bonds_to_insulator_anions": 1.625, "bonds_to_insulator_cations": 0.25, "bonds_along_the_face": 0.25, "share_with_under_four_bonds": 0.188}, "largest_force_left_ev_angstrom": 0.081, "quench_ps": 13.8, "structure_from_learned_potential": {"lattice_angstrom": [[11.229, 0.0, 0.0], [0.0, 11.229, 0.0], [0.0, 0.0, 32.328]], "sites_fractional": [["Ge", 0.9234, 0.9514, 0.4406], ["Ge", 0.301, 0.272, 0.4306], ["Ge", 0.9675, 0.464, 0.4371], ["Ge", 0.2892, 0.7874, 0.4444], ["Ge", 0.5591, 0.0134, 0.4422], ["Ge", 0.7531, 0.2471, 0.4269], ["Ge", 0.4501, 0.4474, 0.4276], ["Ge", 0.7841, 0.7747, 0.43], ["Ge", 0.3953, 0.1115, 0.3933], ["Ge", 0.366, 0.6255, 0.393], ["Ge", 0.8782, 0.1135, 0.3885], ["Ge", 0.8763, 0.6146, 0.3906], ["Si", 0.1311, 0.3706, 0.3953], ["Si", 0.1265, 0.8782, 0.4008], ["Si", 0.6194, 0.3731, 0.3884], ["Si", 0.6349, 0.8756, 0.39], ["Si", 0.248, 0.9968, 0.3524], ["Si", 0.2426, 0.5, 0.3495], ["Si", 0.7487, 0.998, 0.346], ["Si", 0.7452, 0.4983, 0.3477], ["Ge", 0.0074, 0.2498, 0.3493], ["Ge", 0.0083, 0.7516, 0.3514], ["Ge", 0.5004, 0.2462, 0.3463], ["Ge", 0.5013, 0.7501, 0.3495], ["Ge", 0.1264, 0.1236, 0.3039], ["Ge", 0.3736, 0.3764, 0.3039], ["Ge", 0.1264, 0.6236, 0.3039], ["Ge", 0.3736, 0.8764, 0.3039], ["Ge", 0.6264, 0.1236, 0.3039], ["Ge", 0.8736, 0.3764, 0.3039], ["Ge", 0.6264, 0.6236, 0.3039], ["Ge", 0.8736, 0.8764, 0.3039], ["Ge", 0.0014, 0.9986, 0.2595], ["Ge", 0.2486, 0.2514, 0.2595], ["Ge", 0.0014, 0.4986, 0.2595], ["Ge", 0.2486, 0.7514, 0.2595], ["Ge", 0.5014, 0.9986, 0.2595], ["Ge", 0.7486, 0.2514, 0.2595], ["Ge", 0.5014, 0.4986, 0.2595], ["Ge", 0.7486, 0.7514, 0.2595], ["Ge", 0.3736, 0.1236, 0.2161], ["Ge", 0.3736, 0.6236, 0.2161], ["Ge", 0.8736, 0.1236, 0.2161], ["Ge", 0.8736, 0.6236, 0.2161], ["Si", 0.1264, 0.3764, 0.2161], ["Si", 0.1264, 0.8764, 0.2161], ["Si", 0.6264, 0.3764, 0.2161], ["Si", 0.6264, 0.8764, 0.2161], ["Si", 0.2486, 0.9986, 0.1737], ["Si", 0.2486, 0.4986, 0.1737], ["Si", 0.7486, 0.9986, 0.1737], ["Si", 0.7486, 0.4986, 0.1737], ["Ge", 0.0014, 0.2514, 0.1737], ["Ge", 0.0014, 0.7514, 0.1737], ["Ge", 0.5014, 0.2514, 0.1737], ["Ge", 0.5014, 0.7514, 0.1737], ["Ge", 0.1264, 0.1236, 0.1303], ["Ge", 0.3736, 0.3764, 0.1303], ["Ge", 0.1264, 0.6236, 0.1303], ["Ge", 0.3736, 0.8764, 0.1303], ["Ge", 0.6264, 0.1236, 0.1303], ["Ge", 0.8736, 0.3764, 0.1303], ["Ge", 0.6264, 0.6236, 0.1303], ["Ge", 0.8736, 0.8764, 0.1303], ["Ge", 0.9982, 0.0056, 0.0866], ["Ge", 0.2506, 0.2502, 0.0856], ["Ge", 0.0052, 0.5028, 0.0864], ["Ge", 0.2549, 0.7513, 0.0828], ["Ge", 0.5083, 0.9914, 0.0823], ["Ge", 0.7506, 0.2452, 0.0862], ["Ge", 0.4978, 0.5009, 0.0893], ["Ge", 0.7494, 0.7531, 0.0869], ["Ge", 0.3841, 0.1277, 0.0419], ["Ge", 0.3978, 0.6252, 0.0404], ["Ge", 0.871, 0.1205, 0.0393], ["Ge", 0.8752, 0.6294, 0.0452], ["Si", 0.1405, 0.3904, 0.0437], ["Si", 0.1346, 0.8991, 0.0448], ["Si", 0.6221, 0.3773, 0.0503], ["Si", 0.6382, 0.863, 0.0372], ["Si", 0.2301, 0.0471, 0.999], ["Si", 0.2963, 0.4798, 0.9985], ["Si", 0.7809, 0.9658, 0.9928], ["Si", 0.7388, 0.5004, 0.0092], ["Ge", 0.9682, 0.3019, 0.0099], ["Ge", 0.9933, 0.78, 0.008], ["Ge", 0.5096, 0.264, 0.0005], ["Ge", 0.5419, 0.7091, 0.9871], ["Si", 0.4545, 0.4866, 0.7812], ["N", 0.6768, 0.8786, 0.7532], ["Si", 0.2316, 0.7572, 0.714], ["N", 0.881, 0.7232, 0.8982], ["Si", 0.6123, 0.6014, 0.8228], ["N", 0.9395, 0.2174, 0.6075], ["N", 0.5398, 0.0138, 0.6091], ["N", 0.5404, 0.4082, 0.9111], ["Si", 0.8366, 0.4119, 0.5031], ["O", 0.8551, 0.6942, 0.6325], ["N", 0.9437, 0.4494, 0.769], ["O", 0.6964, 0.8653, 0.8971], ["O", 0.8486, 0.4826, 0.9126], ["O", 0.5198, 0.2551, 0.5068], ["O", 0.7703, 0.0746, 0.7138], ["N", 0.3139, 0.4395, 0.7884], ["N", 0.935, 0.269, 0.7019], ["N", 0.7338, 0.1072, 0.5552], ["O", 0.8726, 0.909, 0.81], ["O", 0.5742, 0.111, 0.7569], ["Si", 0.8645, 0.3654, 0.9411], ["Si", 0.826, 0.1958, 0.7308], ["Si", 0.9114, 0.8292, 0.6353], ["N", 0.0934, 0.6848, 0.7243], ["Si", 0.3485, 0.8707, 0.9352], ["N", 0.3006, 0.4638, 0.6238], ["O", 0.6883, 0.0334, 0.8196], ["Si", 0.3431, 0.6077, 0.643], ["N", 0.952, 0.5148, 0.4914], ["N", 0.7169, 0.2988, 0.7387], ["N", 0.1069, 0.8318, 0.834], ["N", 0.0874, 0.5598, 0.6413], ["O", 0.6179, 0.0999, 0.8919], ["Si", 0.0027, 0.1937, 0.8001], ["O", 0.2051, 0.445, 0.5003], ["N", 0.7825, 0.8067, 0.5666], ["O", 0.2658, 0.21, 0.8147], ["O", 0.7312, 0.3394, 0.6012], ["N", 0.0529, 0.0739, 0.6715], ["Si", 0.9841, 0.6235, 0.5259], ["Si", 0.4504, 0.9251, 0.5113], ["Si", 0.7369, 0.7416, 0.876], ["N", 0.0325, 0.0622, 0.8256], ["Si", 0.2012, 0.8621, 0.6306], ["Si", 0.0585, 0.9526, 0.6977], ["Si", 0.2103, 0.3098, 0.5183], ["N", 0.6852, 0.134, 0.4594], ["N", 0.799, 0.8953, 0.601], ["N", 0.4954, 0.6385, 0.7839], ["O", 0.8777, 0.5894, 0.5584], ["N", 0.3973, 0.0534, 0.5388], ["Si", 0.017, 0.3616, 0.7331], ["Si", 0.9717, 0.7741, 0.7303], ["N", 0.5137, 0.4756, 0.8311], ["Si", 0.3783, 0.731, 0.7918], ["Si", 0.3455, 0.1549, 0.8508], ["Si", 0.9944, 0.4268, 0.8194], ["Si", 0.5812, 0.1014, 0.653], ["O", 0.0986, 0.6264, 0.5565], ["N", 0.9364, 0.855, 0.6864], ["Si", 0.7661, 0.8097, 0.7834], ["N", 0.7077, 0.7332, 0.8245], ["N", 0.2624, 0.9906, 0.9516], ["Si", 0.5778, 0.2884, 0.7156], ["N", 0.2355, 0.5638, 0.9586], ["Si", 0.6129, 0.9691, 0.9157], ["N", 0.4674, 0.656, 0.6217], ["O", 0.5704, 0.9951, 0.6878], ["N", 0.2611, 0.6584, 0.8176], ["N", 0.4101, 0.2667, 0.8795], ["O", 0.0654, 0.5448, 0.9028], ["N", 0.2533, 0.6556, 0.4713], ["N", 0.8346, 0.3958, 0.9919], ["Si", 0.0028, 0.29, 0.5662], ["N", 0.1396, 0.4225, 0.8307], ["Si", 0.2555, 0.5184, 0.8302], ["N", 0.3932, 0.8948, 0.4642], ["N", 0.4296, 0.8369, 0.5559], ["N", 0.8871, 0.8696, 0.9748], ["Si", 0.9316, 0.5814, 0.8868], ["Si", 0.6175, 0.5326, 0.9228], ["O", 0.7721, 0.2668, 0.9235], ["O", 0.3175, 0.7855, 0.9764], ["Si", 0.9964, 0.0669, 0.8779], ["N", 0.0666, 0.7448, 0.958], ["N", 0.8529, 0.9699, 0.4961], ["Si", 0.0359, 0.9184, 0.8026], ["O", 0.1564, 0.1694, 0.9849], ["N", 0.7112, 0.0337, 0.9524], ["O", 0.3224, 0.7937, 0.7507], ["O", 0.1212, 0.3036, 0.6504], ["Si", 0.1782, 0.0124, 0.9085], ["N", 0.2825, 0.6251, 0.6911], ["N", 0.8496, 0.3525, 0.4543], ["N", 0.594, 0.9653, 0.4973], ["N", 0.037, 0.9421, 0.906], ["Si", 0.4136, 0.9521, 0.8575], ["N", 0.2294, 0.3453, 0.927], ["Si", 0.5838, 0.1249, 0.8071], ["Si", 0.2355, 0.7795, 0.8487], ["Si", 0.7862, 0.2055, 0.597], ["O", 0.8862, 0.3252, 0.5397], ["O", 0.1188, 0.4441, 0.7127], ["Si", 0.3754, 0.4382, 0.5776], ["N", 0.6536, 0.5699, 0.9722], ["N", 0.4714, 0.9192, 0.9098], ["N", 0.04, 0.9069, 0.7507], ["N", 0.871, 0.1507, 0.7802], ["N", 0.5211, 0.4154, 0.5683], ["N", 0.4513, 0.4818, 0.4838], ["Si", 0.6946, 0.0104, 0.596], ["Si", 0.1266, 0.2424, 0.9403], ["N", 0.1054, 0.1469, 0.9019], ["O", 0.9676, 0.7611, 0.5108], ["N", 0.8496, 0.0896, 0.8733], ["N", 0.3791, 0.8311, 0.8319], ["Si", 0.412, 0.9719, 0.584], ["N", 0.3987, 0.3761, 0.9784], ["Si", 0.658, 0.3733, 0.7803], ["N", 0.3205, 0.3053, 0.5555], ["N", 0.2556, 0.723, 0.6114], ["Si", 0.6658, 0.4434, 0.5755], ["N", 0.2858, 0.2208, 0.484], ["O", 0.751, 0.7498, 0.4839], ["O", 0.0916, 0.2346, 0.5312], ["Si", 0.7491, 0.1316, 0.9103], ["O", 0.2894, 0.9644, 0.6118], ["O", 0.6876, 0.5715, 0.5966], ["Si", 0.1928, 0.4871, 0.9148], ["Si", 0.5302, 0.3498, 0.8588], ["N", 0.9225, 0.5508, 0.8364], ["Si", 0.0109, 0.2063, 0.657], ["Si", 0.3136, 0.5492, 0.5003], ["Si", 0.7922, 0.6648, 0.5888], ["N", 0.9991, 0.3094, 0.9528], ["N", 0.7146, 0.5108, 0.7943], ["Si", 0.8372, 0.8272, 0.5155], ["N", 0.6434, 0.6204, 0.8829], ["N", 0.35, 0.5766, 0.5505], ["O", 0.9607, 0.2924, 0.836], ["N", 0.726, 0.1139, 0.6337], ["N", 0.097, 0.2675, 0.7668], ["Si", 0.1102, 0.6734, 0.6036], ["N", 0.2589, 0.7789, 0.9037], ["N", 0.527, 0.3925, 0.7498], ["Si", 0.964, 0.8242, 0.9286], ["N", 0.284, 0.0268, 0.8714], ["N", 0.5312, 0.2293, 0.6736], ["N", 0.6158, 0.2715, 0.8219], ["Si", 0.1509, 0.4241, 0.6248], ["N", 0.6944, 0.4355, 0.5211], ["Si", 0.8291, 0.0523, 0.8194], ["Si", 0.393, 0.3505, 0.9241], ["Si", 0.3941, 0.7022, 0.5788], ["Si", 0.3932, 0.1978, 0.523], ["Si", 0.211, 0.7115, 0.9495], ["Si", 0.2114, 0.3295, 0.7949], ["Si", 0.6499, 0.0016, 0.7289], ["Si", 0.8561, 0.5674, 0.7863], ["O", 0.085, 0.4019, 0.5807], ["Si", 0.5448, 0.3983, 0.515], ["O", 0.2964, 0.5149, 0.8803], ["N", 0.055, 0.8158, 0.6138], ["N", 0.1942, 0.876, 0.6835], ["N", 0.8689, 0.707, 0.763], ["Si", 0.7204, 0.0568, 0.5043], ["N", 0.462, 0.0734, 0.8315], ["Si", 0.1352, 0.5737, 0.692]]}, "structure_after_r2scan": {"lattice_angstrom": [[11.229, 0.0, 0.0], [0.0, 11.229, 0.0], [0.0, 0.0, 32.328]], "sites_fractional": [["Ge", 0.912, 0.9481, 0.4377], ["Ge", 0.2976, 0.27, 0.4263], ["Ge", 0.9653, 0.4621, 0.4351], ["Ge", 0.2604, 0.8068, 0.445], ["Ge", 0.5636, 0.0276, 0.4373], ["Ge", 0.755, 0.2458, 0.4232], ["Ge", 0.4562, 0.4281, 0.4234], ["Ge", 0.778, 0.7718, 0.4274], ["Ge", 0.3915, 0.1077, 0.3919], ["Ge", 0.3665, 0.6044, 0.3951], ["Ge", 0.8773, 0.1094, 0.3865], ["Ge", 0.8746, 0.6131, 0.3895], ["Si", 0.1272, 0.367, 0.3937], ["Si", 0.111, 0.884, 0.3981], ["Si", 0.623, 0.3663, 0.3849], ["Si", 0.6296, 0.8748, 0.389], ["Si", 0.246, 0.9946, 0.3512], ["Si", 0.2379, 0.4962, 0.3485], ["Si", 0.7455, 0.9951, 0.3449], ["Si", 0.7454, 0.4973, 0.3466], ["Ge", 0.0048, 0.2476, 0.3483], ["Ge", 0.0037, 0.7501, 0.3498], ["Ge", 0.4976, 0.242, 0.3448], ["Ge", 0.4931, 0.7475, 0.3512], ["Ge", 0.1264, 0.1236, 0.3039], ["Ge", 0.3736, 0.3764, 0.3039], ["Ge", 0.1264, 0.6236, 0.3039], ["Ge", 0.3736, 0.8764, 0.3039], ["Ge", 0.6264, 0.1236, 0.3039], ["Ge", 0.8736, 0.3764, 0.3039], ["Ge", 0.6264, 0.6236, 0.3039], ["Ge", 0.8736, 0.8764, 0.3039], ["Ge", 0.0014, 0.9986, 0.2595], ["Ge", 0.2486, 0.2514, 0.2595], ["Ge", 0.0014, 0.4986, 0.2595], ["Ge", 0.2486, 0.7514, 0.2595], ["Ge", 0.5014, 0.9986, 0.2595], ["Ge", 0.7486, 0.2514, 0.2595], ["Ge", 0.5014, 0.4986, 0.2595], ["Ge", 0.7486, 0.7514, 0.2595], ["Ge", 0.3736, 0.1236, 0.2161], ["Ge", 0.3736, 0.6236, 0.2161], ["Ge", 0.8736, 0.1236, 0.2161], ["Ge", 0.8736, 0.6236, 0.2161], ["Si", 0.1264, 0.3764, 0.2161], ["Si", 0.1264, 0.8764, 0.2161], ["Si", 0.6264, 0.3764, 0.2161], ["Si", 0.6264, 0.8764, 0.2161], ["Si", 0.2486, 0.9986, 0.1737], ["Si", 0.2486, 0.4986, 0.1737], ["Si", 0.7486, 0.9986, 0.1737], ["Si", 0.7486, 0.4986, 0.1737], ["Ge", 0.0014, 0.2514, 0.1737], ["Ge", 0.0014, 0.7514, 0.1737], ["Ge", 0.5014, 0.2514, 0.1737], ["Ge", 0.5014, 0.7514, 0.1737], ["Ge", 0.1264, 0.1236, 0.1303], ["Ge", 0.3736, 0.3764, 0.1303], ["Ge", 0.1264, 0.6236, 0.1303], ["Ge", 0.3736, 0.8764, 0.1303], ["Ge", 0.6264, 0.1236, 0.1303], ["Ge", 0.8736, 0.3764, 0.1303], ["Ge", 0.6264, 0.6236, 0.1303], ["Ge", 0.8736, 0.8764, 0.1303], ["Ge", 0.9949, 0.0088, 0.0858], ["Ge", 0.2464, 0.2556, 0.0845], ["Ge", 0.0019, 0.5058, 0.0857], ["Ge", 0.2518, 0.7551, 0.082], ["Ge", 0.5088, 0.9906, 0.0827], ["Ge", 0.7492, 0.2459, 0.0861], ["Ge", 0.4893, 0.5078, 0.0885], ["Ge", 0.7477, 0.7553, 0.0868], ["Ge", 0.377, 0.1198, 0.0407], ["Ge", 0.3903, 0.6305, 0.0371], ["Ge", 0.8658, 0.1224, 0.0369], ["Ge", 0.8706, 0.6324, 0.0434], ["Si", 0.1325, 0.3928, 0.0408], ["Si", 0.1279, 0.9003, 0.0424], ["Si", 0.627, 0.3886, 0.0513], ["Si", 0.6352, 0.863, 0.0365], ["Si", 0.2216, 0.0476, 0.9959], ["Si", 0.284, 0.4847, 0.9957], ["Si", 0.7727, 0.9681, 0.9911], ["Si", 0.7348, 0.5074, 0.0058], ["Ge", 0.9594, 0.3048, 0.0076], ["Ge", 0.9852, 0.7833, 0.0052], ["Ge", 0.4811, 0.2893, 0.0125], ["Ge", 0.5375, 0.7186, 0.9848], ["Si", 0.4429, 0.4896, 0.7784], ["N", 0.6708, 0.8801, 0.749], ["Si", 0.2222, 0.76, 0.7102], ["N", 0.8709, 0.7241, 0.8951], ["Si", 0.6019, 0.6033, 0.8206], ["N", 0.933, 0.2184, 0.6027], ["N", 0.5299, 0.0189, 0.6065], ["N", 0.5265, 0.4123, 0.9087], ["Si", 0.8298, 0.4112, 0.5002], ["O", 0.848, 0.6967, 0.6293], ["N", 0.9332, 0.4521, 0.7656], ["O", 0.6881, 0.8673, 0.8942], ["O", 0.8412, 0.4815, 0.9091], ["O", 0.5128, 0.2562, 0.504], ["O", 0.7595, 0.0789, 0.71], ["N", 0.3007, 0.4454, 0.7836], ["N", 0.9261, 0.2707, 0.6981], ["N", 0.7233, 0.1074, 0.5519], ["O", 0.864, 0.9115, 0.8069], ["O", 0.5663, 0.1094, 0.7548], ["Si", 0.8559, 0.3659, 0.9384], ["Si", 0.8156, 0.1991, 0.7279], ["Si", 0.9011, 0.8333, 0.6322], ["N", 0.0841, 0.6882, 0.7204], ["Si", 0.3403, 0.869, 0.9328], ["N", 0.2871, 0.4752, 0.6162], ["O", 0.6798, 0.0335, 0.8172], ["Si", 0.3301, 0.6147, 0.6374], ["N", 0.9461, 0.5137, 0.4893], ["N", 0.7069, 0.3031, 0.7354], ["N", 0.0955, 0.8336, 0.8308], ["N", 0.0763, 0.565, 0.637], ["O", 0.6089, 0.1005, 0.8892], ["Si", 0.9923, 0.1968, 0.797], ["O", 0.2063, 0.4573, 0.4894], ["N", 0.7712, 0.8072, 0.5634], ["O", 0.2593, 0.2148, 0.8114], ["O", 0.7213, 0.3394, 0.5972], ["N", 0.0446, 0.0754, 0.6663], ["Si", 0.9726, 0.6238, 0.5238], ["Si", 0.434, 0.9389, 0.5085], ["Si", 0.7267, 0.7429, 0.8733], ["N", 0.0223, 0.0653, 0.8227], ["Si", 0.1889, 0.8697, 0.627], ["Si", 0.0502, 0.9557, 0.6944], ["Si", 0.2026, 0.3235, 0.5111], ["N", 0.6821, 0.1364, 0.456], ["N", 0.788, 0.8971, 0.5974], ["N", 0.4834, 0.6414, 0.7817], ["O", 0.866, 0.591, 0.5557], ["N", 0.3861, 0.0647, 0.5372], ["Si", 0.0067, 0.3644, 0.73], ["Si", 0.962, 0.7769, 0.7275], ["N", 0.5037, 0.476, 0.8278], ["Si", 0.3673, 0.735, 0.7885], ["Si", 0.3361, 0.1565, 0.8477], ["Si", 0.983, 0.4293, 0.8163], ["Si", 0.5736, 0.107, 0.6508], ["O", 0.0896, 0.6329, 0.5528], ["N", 0.9279, 0.8581, 0.6831], ["Si", 0.7568, 0.8115, 0.7808], ["N", 0.6968, 0.7369, 0.8217], ["N", 0.2566, 0.9917, 0.9486], ["Si", 0.5696, 0.2994, 0.7112], ["N", 0.2277, 0.5648, 0.9544], ["Si", 0.6034, 0.9694, 0.9132], ["N", 0.4551, 0.6597, 0.6143], ["O", 0.5605, 0.9994, 0.6848], ["N", 0.2455, 0.6645, 0.8131], ["N", 0.402, 0.2663, 0.877], ["O", 0.0573, 0.5477, 0.8988], ["N", 0.2985, 0.6479, 0.4479], ["N", 0.8262, 0.3985, 0.9888], ["Si", 0.9952, 0.2928, 0.5615], ["N", 0.128, 0.4256, 0.827], ["Si", 0.2418, 0.5233, 0.8258], ["N", 0.3537, 0.9116, 0.4655], ["N", 0.4176, 0.8482, 0.552], ["N", 0.8791, 0.8732, 0.9717], ["Si", 0.922, 0.5825, 0.8839], ["Si", 0.6035, 0.5371, 0.9204], ["O", 0.76, 0.2686, 0.9214], ["O", 0.3044, 0.7847, 0.9735], ["Si", 0.9879, 0.0689, 0.8755], ["N", 0.056, 0.7452, 0.9548], ["N", 0.8393, 0.9681, 0.4922], ["Si", 0.0238, 0.9232, 0.7996], ["O", 0.1545, 0.1727, 0.9821], ["N", 0.6999, 0.035, 0.9504], ["O", 0.3131, 0.7956, 0.7467], ["O", 0.1119, 0.3074, 0.6447], ["Si", 0.1705, 0.0132, 0.9059], ["N", 0.2719, 0.6297, 0.6856], ["N", 0.8451, 0.3542, 0.4509], ["N", 0.5768, 0.9722, 0.4918], ["N", 0.0299, 0.9403, 0.9016], ["Si", 0.4042, 0.9544, 0.8548], ["N", 0.2221, 0.348, 0.9233], ["Si", 0.5753, 0.1258, 0.8048], ["Si", 0.2265, 0.7825, 0.8462], ["Si", 0.779, 0.2062, 0.5933], ["O", 0.8752, 0.3204, 0.5357], ["O", 0.1064, 0.4466, 0.7078], ["Si", 0.3651, 0.4513, 0.5711], ["N", 0.6445, 0.5746, 0.9693], ["N", 0.4618, 0.9198, 0.9064], ["N", 0.031, 0.9099, 0.7475], ["N", 0.8615, 0.1518, 0.7768], ["N", 0.5115, 0.4248, 0.5636], ["N", 0.456, 0.4777, 0.4779], ["Si", 0.6833, 0.0125, 0.5935], ["Si", 0.1193, 0.245, 0.9379], ["N", 0.0965, 0.1469, 0.9002], ["O", 0.956, 0.7597, 0.5064], ["N", 0.8407, 0.0917, 0.8712], ["N", 0.3676, 0.8344, 0.8285], ["Si", 0.4014, 0.9805, 0.5819], ["N", 0.3866, 0.3748, 0.9768], ["Si", 0.6474, 0.3764, 0.7777], ["N", 0.3099, 0.321, 0.5487], ["N", 0.2463, 0.7308, 0.6065], ["Si", 0.6569, 0.4457, 0.5727], ["N", 0.2786, 0.2258, 0.4796], ["O", 0.7395, 0.7476, 0.481], ["O", 0.0824, 0.2504, 0.5234], ["Si", 0.739, 0.1327, 0.9085], ["O", 0.2763, 0.9717, 0.6079], ["O", 0.6775, 0.5726, 0.5947], ["Si", 0.1848, 0.4891, 0.9104], ["Si", 0.52, 0.3513, 0.8561], ["N", 0.9124, 0.5539, 0.8331], ["Si", 0.002, 0.2099, 0.6532], ["Si", 0.3243, 0.5515, 0.4901], ["Si", 0.7814, 0.6663, 0.5866], ["N", 0.9898, 0.3079, 0.9501], ["N", 0.7042, 0.5141, 0.7914], ["Si", 0.8255, 0.8262, 0.5125], ["N", 0.6327, 0.6216, 0.8797], ["N", 0.3435, 0.5913, 0.5405], ["O", 0.9495, 0.2949, 0.8326], ["N", 0.7178, 0.1169, 0.6302], ["N", 0.0874, 0.2701, 0.7634], ["Si", 0.0995, 0.6794, 0.6002], ["N", 0.2488, 0.7808, 0.9006], ["N", 0.5174, 0.3983, 0.7463], ["Si", 0.954, 0.8252, 0.9257], ["N", 0.2741, 0.0288, 0.868], ["N", 0.5236, 0.2369, 0.6696], ["N", 0.6054, 0.2733, 0.8188], ["Si", 0.1386, 0.43, 0.6198], ["N", 0.6889, 0.4373, 0.5181], ["Si", 0.82, 0.0557, 0.8172], ["Si", 0.3837, 0.3489, 0.9218], ["Si", 0.3809, 0.712, 0.5722], ["Si", 0.3825, 0.207, 0.5199], ["Si", 0.1997, 0.712, 0.9462], ["Si", 0.2013, 0.3329, 0.7918], ["Si", 0.6404, 0.0057, 0.7261], ["Si", 0.8458, 0.5695, 0.7835], ["O", 0.0727, 0.4082, 0.5756], ["Si", 0.5418, 0.3983, 0.5118], ["O", 0.2848, 0.5202, 0.8752], ["N", 0.0445, 0.8217, 0.6098], ["N", 0.1847, 0.8793, 0.6798], ["N", 0.8589, 0.7093, 0.7597], ["Si", 0.7098, 0.0568, 0.5018], ["N", 0.452, 0.0747, 0.8281], ["Si", 0.1244, 0.577, 0.6881]]}, "definitions": "The barrier for holes is the channel's valence edge less the insulator's, and that for electrons is the insulator's conduction edge less the channel's. By our own rule, the glass's valence edge passes over one filled level for every 20 anions, which in oxides usually puts it 0.2 to 0.7 eV under the highest, and with nitrogen can put it further. Its conduction edge passes over up to as many empty levels that are spread over fewer than ten atoms.", "notes_on_the_results": {"why_null": "Most of this design's stacks have no gap, so charge can cross their interfaces and pin the line-up. The mean barriers are left null, as are those of each stack with no gap."}, "run_times": ["r²SCAN and HSE06 on the channel's crystal in our DFT code (8 atoms): 227 s on 16 vCPUs (AMD EPYC).", "melt, quench and vibrations of the glass with PET-MAD, 6 runs (129 atoms): 2,822 to 3,154 s each on 4 vCPUs (AMD EPYC).", "r²SCAN relaxation of the glass in our DFT code, 5 runs (129 atoms): 83 to 142 s each on 16 vCPUs (AMD EPYC, Intel Xeon).", "levels of the glass in our DFT code, once with HSE06 and twice with dielectric-dependent PBE0, 5 runs (129 atoms): 141 to 441 s each on 16 vCPUs (AMD EPYC, Intel Xeon).", "r²SCAN relaxation of the glass in our DFT code, with no result: 363 s on 16 vCPUs (Intel Xeon).", "melt and quench of the insulator on the channel with PET-MAD, 10 runs (256 atoms): 1,129 to 1,578 s each on 16 vCPUs (AMD EPYC, Intel Xeon).", "r²SCAN relaxation of the stack in our DFT code, 10 runs (256 atoms): 159 to 475 s each on 16 vCPUs (AMD EPYC, Intel Xeon)."]}